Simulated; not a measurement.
{"formula": "Ag5Ga2Sn2", "space_group": "P-1", "property": "Mössbauer parameters", "of": {"nucleus": "119Sn"}, "method": {"name": "r²SCAN", "program": "dft", "known_error": "In our tests its isomer shifts missed 27 measured ones by 0.12 mm/s on average, and its splittings were typically a quarter off, and too large for tin(II)."}, "notes": ["The parameters are for atoms at rest. Velocities are for the γ ray of 23.87 keV. The splitting has the sign of eQVzz, for the excited level's tabulated quadrupole moment Q of −132 mb (Stone, IAEA, INDC(NDS)-0833, 2021).", "The isomer shift is against CaSnO₃ or SnO₂, from the density at the nucleus by a straight line that is fitted to the measured shifts of 27 sites. How well it ranks similar crystals hasn't been tested.", "Spin–orbit coupling is left out, which can move the gradients at and beside Sn. In our tests it moved some heavy elements' by next to nothing, and Bi's in Bi₂Se₃ by over half.", "The remaining notes are on the crystal's structure and ground state.", "r²SCAN puts grey tin, the reference for Sn, about 0.1 eV per atom too far below white tin, the metal (against the real difference in Mehl et al., arXiv:2010.07168). So a metal's formation energy can be about 0.1 eV too high for each Sn atom, as our fit to measured intermetallics also finds, with a wide scatter. That changes its energy above the hull only where elemental Sn is a competing phase."], "structure": {"cell": {"a": 5.255, "b": 5.639, "c": 7.055, "alpha": 71.58, "beta": 71.86, "gamma": 66.67}, "sites": [["Ag", "1a", 0, 0, 0], ["Ag", "2i", 0.2768, 0.8782, 0.6086], ["Ag", "2i", 0.3026, 0.3351, 0.7264], ["Ga", "2i", 0.1762, 0.6485, 0.354], ["Sn", "2i", 0.2803, 0.2203, 0.1685]], "relaxed_in": "r²SCAN", "starting_structure": "a calculated one from the Alexandria database"}, "values": {"sites": {"Sn": {"isomer_shift_mm_per_s": 2.61, "quadrupole_splitting_mm_per_s": 0.97, "Vzz_1e21_V_per_m2": -11.6, "asymmetry": 0.18, "Vzz_axis": "at 54° to its shortest bond (to Ga)"}}}, "ground_state": {"method": "r²SCAN", "program": "dft", "energy_above_hull_meV_per_atom": 105, "magnetic_order": "none"}, "notes_on_the_results": {"notes": ["By Löwdin's projections, Sn's valence shell holds 1.66 s and 2.71 p electrons, of which the p orbital along the axis of Vzz holds 1.04 electrons, and the two across it 0.84 each on average. These counts move charge from anions to cations, so they compare only between sites with like neighbours, and to about 0.03 electron. In our tests an imbalance of under 0.2 electron followed the gradient poorly. In a few test crystals an s electron was worth about +3.6 mm/s of shift, and a p electron −0.4."]}, "run_times": {"this_property": ["r²SCAN single point with electric field gradients, 2 runs (9 atoms): 60 s (1,152 k-points) and 82 s (2,240 k-points) on 16 vCPUs (Intel Xeon).", "r²SCAN single point (9 atoms, 480 k-points): 21 s on 16 vCPUs (AMD EPYC).", "Together these used 43 vCPU-minutes."]}}